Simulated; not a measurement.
{"formula": "SrAu3", "space_group": "Pnma", "property": "relaxed structure and formation energy", "method": {"name": "r²SCAN", "program": "dft", "known_error": "On alloys and other crystals with few anions or none in our tests, it missed measured formation enthalpies by 0.05 eV per atom and volumes by 1.5% on average. Its competing phases and elements may have used any of our builds. Put on one zero, their energies agreed within 0.13 meV per atom in nine of ten, but about one magnetic run in fifty ended in another state."}, "notes": ["A learned potential took the relaxation's first steps, and DFT finished it. No distortion of lower symmetry was looked for, except any that an order of spins or orbitals brings, so the crystal may be unstable against one.", "The values with spin–orbit coupling rest on a further run, with no atom moved. All the others leave it out.", "The hull is built from a list of measured and predicted phases of these elements, in the same method. Most of those were relaxed by a learned potential and then loosely by DFT, which in a few left the potential's cell as it was.", "In our tests the cohesive energies of 22 transition metals missed by 0.4 eV per atom on average, and a compound carries its elements' errors in proportion.", "The states at the Fermi level are averaged over about 0.1 eV.", "A label such as Au1 counts that element's sites, in the structure's order.", "The formation energy is relative to fcc Sr (ferromagnetic in r²SCAN, unlike the real metal; the moments lower that metal by about 8 meV per Sr atom) and fcc Au."], "structure": {"cell": {"a": 8.121, "b": 7.741, "c": 5.85}, "sites": [["Sr", "4c", 0.0335, 0.25, 0.1244], ["Au", "4c", 0.3769, 0.25, 0.8643], ["Au", "8d", 0.1749, 0.0574, 0.5865]], "relaxed_in": "r²SCAN", "before_relaxation": {"source": "a calculated one from the Alexandria database", "space_group": "Pnma", "cell": {"a": 8.23, "b": 7.891, "c": 5.825}, "sites": [["Sr", "4c", 0.0347, 0.25, 0.1224], ["Au", "4c", 0.3806, 0.25, 0.8692], ["Au", "8d", 0.1782, 0.0568, 0.5882]]}}, "values": {"formation_energy_eV_per_atom": -0.609, "energy_above_hull_meV_per_atom": 29, "cohesive_energy_eV_per_atom": 3.62, "band_gap_eV": 0.0, "states_at_fermi_level_per_eV_per_atom": 0.26, "unenhanced_sommerfeld_coefficient_mJ_per_K2_per_mol_of_atoms": 0.62, "density_g_per_cm3": 12.25, "volume_Å3_per_atom": 22.99, "magnetic_order": "none", "formation_energy_with_spin_orbit_eV_per_atom": -0.605, "band_gap_with_spin_orbit_eV": 0.0, "states_at_fermi_level_with_spin_orbit_per_eV_per_atom": 0.27, "dimensions_of_bonding": 3, "is_polar": false, "nearest_neighbours_Å": {"Au–Au": 2.74, "Sr–Au": 3.13}, "neighbours": {"Sr": "13 Au at 3.13 to 3.67 Å", "Au1": "6 Au (2 at 2.74, 2 at 2.75 and 2 at 2.86 Å) and 3 Sr (1 at 3.13, 1 at 3.18 and 1 at 3.25 Å)", "Au2": "7 Au at 2.74 to 3.29 Å and 5 Sr at 3.29 to 3.67 Å [distorted anticuboctahedron]"}, "lowest_mixture_of_other_formulas": [{"formula": "SrAu5", "space_group": "P6/mmm", "share_of_atoms": 0.5, "formation_energy_eV_per_atom": -0.482, "structure_is_from": "the Materials Project"}, {"formula": "SrAu2", "space_group": "Imma", "share_of_atoms": 0.5, "formation_energy_eV_per_atom": -0.793, "structure_is_from": "the Materials Project"}], "energy_above_that_mixture_meV_per_atom": 29}, "notes_on_the_results": {"notes": ["Another structure of this formula, one built by analogy with a form of YbAu₃, in space group Pmmn, lies 33 meV per atom above the crystal.", "The relaxed crystal is itself among the listed phases, one from Alexandria.", "No lower state came from starting with parallel spins.", "Its electrons could fill whole bands, but these overlap the next by at least 1.74 eV."]}, "run_times": {"relaxation_and_ground_state": ["The learned potential PET-MAD, first guess at the structure, which DFT may not use (16 atoms): 16 s on 4 vCPUs (AMD EPYC).", "r²SCAN single point, 5 runs (16 atoms): from 9 s (96 k-points, light settings) to 58 s (250 k-points) on 4 vCPUs, summing to 2.2 min.", "r²SCAN relaxation (16 atoms, 120 k-points, 5 steps): 85 s on 4 vCPUs (Intel Xeon Platinum 8375C).", "r²SCAN single point with band energies (16 atoms, 120 k-points, bands at 142 k-points): 3.0 min on 4 vCPUs (Intel Xeon Platinum 8259CL).", "r²SCAN single point with density of states (16 atoms, 54 k-points, 432-point k-mesh for the density of states): 3.1 min on 4 vCPUs (AMD EPYC 7R43).", "r²SCAN+SOC single point with density of states (16 atoms, 54 k-points, 432-point k-mesh for the density of states): 56 s on 16 vCPUs (AMD EPYC).", "Together these used 55 vCPU-minutes."]}}